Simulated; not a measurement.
{"material": "amorphous Fe₇₅B₂₅", "nominal_atomic_percent": {"B": 25.0, "Fe": 75.0}, "how_its_cells_were_made": "The learned potential PET-OMat-S 1.0 cooled 4 melts of about 100 atoms (starting temperature 2300 to 2800 K) at 64 to 77 K/ps, with its pressure corrected to DFT's, to 45% of their starting temperature, and then to 300 K in a few ps. VASP, in r²SCAN at one k-point, with collinear spin from a ferromagnetic start, then relaxed each glass's atoms and volume at 0 K. So fast a quench leaves more disorder than a real glass has, and the composition may really crystallise or unmix.", "cell": "Number 3 of 4. One cell's values scatter about the glass's.", "atoms_in_the_cell": {"B": 24, "Fe": 73}, "structure": {"method": "A learned potential's quench, relaxed in r²SCAN by VASP.", "cubic_cell_side_angstrom": 9.963, "positions_angstrom": {"B": [[8.06, 5.75, 5.81], [1.4, 8.84, 4.25], [7.19, 9.58, 4.15], [8.7, 8.53, 1.8], [5.93, 7.81, 1.74], [7.29, 1.69, 6.4], [1.77, 4.91, 8.0], [7.89, 4.1, 9.74], [9.44, 3.07, 4.12], [5.06, 5.42, 0.21], [1.3, 5.87, 1.12], [8.16, 1.01, 9.86], [5.1, 2.23, 8.98], [2.76, 3.38, 1.9], [4.05, 7.3, 5.75], [1.01, 7.19, 6.9], [2.66, 6.83, 1.9], [4.43, 1.85, 4.26], [3.12, 9.83, 0.59], [4.35, 5.66, 6.5], [1.5, 0.59, 7.16], [4.58, 0.85, 7.83], [7.11, 8.8, 2.65], [1.62, 0.1, 9.8]], "Fe": [[4.83, 3.54, 2.89], [8.94, 7.6, 9.84], [3.81, 3.68, 5.39], [8.02, 0.71, 2.08], [6.23, 2.84, 4.75], [5.68, 0.55, 5.48], [4.6, 5.74, 4.47], [8.34, 3.66, 5.82], [5.24, 6.24, 8.24], [8.12, 7.5, 4.54], [6.66, 4.55, 1.47], [3.1, 5.84, 0.05], [0.55, 6.96, 4.84], [2.96, 7.0, 7.87], [0.07, 5.23, 6.56], [2.93, 7.48, 3.87], [6.03, 4.08, 8.99], [1.68, 1.81, 1.08], [0.18, 1.58, 2.89], [4.88, 8.8, 7.0], [8.89, 7.35, 7.06], [3.71, 4.14, 7.93], [7.78, 3.08, 2.93], [7.03, 9.17, 0.51], [2.37, 5.71, 5.92], [8.31, 1.31, 4.61], [0.84, 8.73, 8.3], [4.15, 8.81, 2.08], [6.13, 4.64, 6.5], [5.55, 8.09, 4.08], [6.87, 8.04, 8.28], [7.71, 6.8, 2.26], [0.66, 3.89, 2.35], [3.55, 9.89, 4.18], [4.2, 3.56, 0.5], [4.75, 6.18, 2.12], [5.89, 0.86, 3.02], [5.46, 2.52, 7.01], [3.9, 1.41, 1.9], [7.85, 2.52, 8.32], [0.48, 7.33, 2.43], [4.55, 7.84, 9.88], [3.3, 1.38, 6.23], [7.88, 5.54, 8.07], [9.11, 2.67, 0.76], [1.62, 3.95, 0.01], [0.04, 9.12, 6.02], [9.18, 5.21, 3.84], [9.47, 1.58, 6.71], [6.32, 6.97, 6.12], [1.9, 8.01, 0.36], [6.47, 2.13, 0.73], [1.62, 2.95, 7.15], [1.16, 3.71, 4.95], [9.42, 9.28, 3.6], [1.21, 0.91, 5.02], [2.42, 8.64, 6.11], [4.99, 0.36, 9.9], [9.7, 3.96, 8.53], [0.4, 1.55, 8.92], [7.6, 9.37, 6.16], [2.57, 5.08, 3.18], [6.8, 5.24, 4.03], [8.7, 9.67, 8.36], [6.56, 0.57, 8.14], [2.98, 1.81, 8.91], [0.67, 6.29, 8.93], [9.81, 9.85, 0.77], [1.83, 9.7, 2.4], [2.52, 2.33, 3.6], [9.19, 5.28, 0.9], [3.06, 9.49, 8.4], [6.76, 6.51, 0.16]]}}, "density": {"method": "The volume that VASP's r²SCAN gave after the learned potential's quench.", "known_error": "Against 31 measured amorphous metals it was 3% high on average, and its root-mean-square error in a change was 9%.", "g_per_cm3": 7.28}}